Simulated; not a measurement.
{"formula": "Na3TlO2", "space_group": "Pnma", "property": "Seebeck coefficient against doping and temperature", "of": {"carriers": "electrons"}, "method": {"name": "Boltzmann equation at a constant relaxation time, on HSE06's bands with spin–orbit coupling, as our own script fitted them to its levels and r²SCAN's", "program": "The DFT code and BoltzTraP2 26.3.1", "known_error": "In our only tests with gaps over 1 eV in r²SCAN, on three oxides and TiCoSb, whose gaps reach 2.2 eV, it fell short of all 14 measured coefficients, typically by a third. Our checks add no k-points between the lines that a note describes, so a value can occasionally be off by several times what they show, above all where many bands cross near an edge, as in a supercell."}, "notes": ["Each mass is that of one parabolic band with as many electrons and the same conductivity or Seebeck coefficient.", "The values without an axis are for grains of all orientations side by side.", "While one sign of carrier conducts, the coefficient depends on how the relaxation time changes with energy, and not on its length. The second set of values has scattering in proportion to the density of states, which in doped crystals missed measurements by more, nearly always falling short, and sometimes had the wrong sign.", "The highest power factor is sought among the dopings of 10¹⁷ to 10²¹ per cm³ that give the coefficient the carriers' own sign, and leave the Fermi level within 0.5 eV of the gap.", "Doping only moves the Fermi level in the static crystal's bands, which is crude at 10²¹ per cm³. Phonon drag and polarons are left out, and whether the crystal can be so doped or so heated isn't calculated.", "The remaining notes are on the crystal's structure and ground state.", "The gap in r²SCAN is typically 20 to 30% too narrow, by our tests."], "values": {"net_doping_per_cm3": [1e+18, 1e+19, 1e+20, 1e+21], "seebeck_coefficient_microvolt_per_K": {"300 K": [-521, -325, -144, -27], "600 K": [-605, -408, -215, -60], "900 K": [-653, -455, -260, -91]}, "seebeck_coefficient_with_scattering_by_density_of_states_microvolt_per_K": {"300 K": [-476, -280, -108, -14], "600 K": [-559, -361, -171, -24], "900 K": [-604, -406, -212, -40]}, "seebeck_coefficient_by_axis_microvolt_per_K": {"a": {"300 K": [-523, -326, -143, -18], "600 K": [-599, -401, -206, -64], "900 K": [-649, -451, -256, -108]}, "b": {"300 K": [-520, -324, -145, -18], "600 K": [-604, -406, -212, -48], "900 K": [-647, -449, -253, -81]}, "c": {"300 K": [-521, -324, -144, -36], "600 K": [-610, -413, -221, -68], "900 K": [-660, -462, -267, -93]}}, "conductivity_over_relaxation_time_1e18_per_ohm_m_s": {"300 K": [0.037, 0.37, 3.7, 27], "600 K": [0.035, 0.35, 3.4, 26], "900 K": [0.031, 0.31, 3.1, 24]}, "conductivity_over_relaxation_time_by_axis_1e18_per_ohm_m_s": {"a": {"300 K": [0.024, 0.24, 2.4, 13], "600 K": [0.022, 0.22, 2.1, 13], "900 K": [0.019, 0.19, 1.8, 13]}, "b": {"300 K": [0.043, 0.43, 4.2, 29], "600 K": [0.04, 0.4, 4.0, 27], "900 K": [0.036, 0.36, 3.5, 25]}, "c": {"300 K": [0.045, 0.45, 4.4, 38], "600 K": [0.043, 0.43, 4.2, 36], "900 K": [0.04, 0.4, 3.9, 32]}}, "fermi_level_above_the_conduction_band_bottom_eV": {"300 K": [-0.09, -0.03, 0.05, 0.27], "600 K": [-0.24, -0.12, 0.02, 0.26], "900 K": [-0.41, -0.23, -0.04, 0.23]}, "conductivity_mass_in_electron_masses": {"300 K": [0.76, 0.76, 0.77, 1.1], "600 K": [0.8, 0.81, 0.82, 1.1], "900 K": [0.9, 0.9, 0.92, 1.2]}, "seebeck_mass_in_electron_masses": {"300 K": [1.2, 1.2, 1.2, 0.89], "600 K": [1.2, 1.2, 1.2, 1.0], "900 K": [1.1, 1.1, 1.1, 1.1]}, "highest_power_factor_over_relaxation_time_1e10_W_per_m_K2_s": {"300 K": 7.6, "600 K": 17, "900 K": 26}, "doping_at_that_power_factor_per_cm3": {"300 K": 1e+20, "600 K": 2e+20, "900 K": 3e+20}, "seebeck_coefficient_at_that_power_factor_microvolt_per_K": {"300 K": -136, "600 K": -161, "900 K": -168}, "gap_of_these_bands_eV": 2.67}, "structure": {"cell": {"a": 11.419, "b": 6.68, "c": 5.347}, "sites": [["Na", "4c", 0.0769, 0.25, 0.2528], ["Na", "8d", 0.1662, -0.0019, 0.7522], ["Tl", "4c", 0.4093, 0.25, 0.7401], ["O", "4a", 0, 0, 0], ["O", "4c", 0.2427, 0.25, 0.4916]], "relaxed_in": "r²SCAN", "starting_structure": "a measured one from the Crystallography Open Database"}, "ground_state": {"method": "r²SCAN", "program": "dft", "energy_above_hull_meV_per_atom": 0, "magnetic_order": "none"}, "notes_on_the_results": {"notes": ["The bands are r²SCAN's, corrected by a fit to HSE06's own levels at 36 k-points. Near the edges the fit misses a point that is left out of it by about 2 meV, on average.", "The bands have a gap of 2.67 eV.", "Within 0.3 eV of their bottom, the conduction bands have minima at a point near k = (0, 0.28, 0) (2 valleys). Here k is in the reciprocal axes of the conventional cell. Valleys with a barrier of under 15 meV between them count as one. Where two bands cross, the interpolation can make the crossing look like a valley.", "The sums count the calculated bands' states within 1.2 eV of the band edges, with BoltzTraP2's limit on the Fermi function's argument (fd._FD_XMAX) set to 60. For the second set, our script finds the mean squared velocity at each energy in bins of 0.005 meV, on up to eight randomly shifted k-meshes.", "BoltzTraP2 interpolated the bands from 351 k-points that symmetry leaves distinct, and misses further points near the edges by about 1 meV. The crystal's lattice planes lie up to 11.4 Å apart, so each k-point near a band edge was put on a line of 12 across the zone, at right angles to those planes. As a check, the sums were repeated with lines of half as many, and with a Fourier series that is smoother from one line to the next, each time with other random shifts. That changes the given tables of Seebeck coefficients and conductivities by 2% or less, with a coefficient's size taken as at least 86 μV/K and at most 500."]}, "run_times": {"this_property": ["r²SCAN+SOC single point with band energies, 6 runs (24 atoms, 24 k-points): from 11 s (bands at 9 k-points) to 90 s (bands at 73 k-points) on 16 vCPUs, summing to 3.1 min.", "Gaussian-process model of a hybrid's correction to the bands, 3 runs: 1 to 2 s each on 4 vCPUs, summing to 4 s.", "HSE06+SOC single point with band energies, 5 runs (24 atoms, 12 k-points, bands at 6 k-points, light settings): 1.8 to 3.7 min each on 32 vCPUs (Intel Xeon), summing to 12 min.", "r²SCAN+SOC single point with band energies, 3 runs (24 atoms, 24 k-points, bands at 66 k-points): 53 to 89 s each on 16 vCPUs (Intel Xeon), summing to 3.5 min.", "BoltzTraP2, band interpolation and Boltzmann transport, 3 runs (24 atoms, 9 bands): from 9 s (224 irreducible k-points) to 10 s (351 irreducible k-points) on 4 vCPUs (AMD EPYC), summing to 29 s.", "BoltzTraP2, band interpolation and search for valleys (24 atoms, 9 bands, 159 irreducible k-points): 2 s on 4 vCPUs (AMD EPYC).", "Together these used 7.9 vCPU-hours."]}}